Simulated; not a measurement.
{"formula": "CaNb2O3(PO4)2", "space_group": "C2/c", "property": "Seebeck coefficient against doping and temperature", "of": {"carriers": "electrons"}, "method": {"name": "Boltzmann equation at a constant relaxation time, on HSE06's bands with spin–orbit coupling, as our own script fitted them to its levels and r²SCAN's", "program": "The DFT code and BoltzTraP2 26.3.1", "known_error": "In our only tests with gaps over 1 eV in r²SCAN, on three oxides and TiCoSb, whose gaps reach 2.2 eV, it fell short of all 14 measured coefficients, typically by a third. Our checks add no k-points between the lines that a note describes, so a value can occasionally be off by several times what they show, above all where many bands cross near an edge, as in a supercell."}, "notes": ["Each mass is that of one parabolic band with as many electrons and the same conductivity or Seebeck coefficient.", "While one sign of carrier conducts, the coefficient depends on how the relaxation time changes with energy, and not on its length. The second set of values has scattering in proportion to the density of states, which in doped crystals missed measurements by more, nearly always falling short, and sometimes had the wrong sign.", "Doping only moves the Fermi level in the static crystal's bands, which is crude at 10²¹ per cm³. Phonon drag and polarons are left out, and whether the crystal can be so doped or so heated isn't calculated.", "The remaining notes are on the crystal's structure and ground state.", "In a wide-gap oxide of Ti, V, Nb, Ta, Mo or W, the gap in r²SCAN is typically 0 to 15% below the measured edge of absorption, by our tests."], "caution": "Some of these results are doubtful; see the notes after them.", "structure": {"cell": {"a": 14.952, "b": 10.811, "c": 5.231, "beta": 93.72}, "sites": [["Ca", "4e", 0, 0.106, 0.25], ["Nb", "8f", 0.1246, 0.3804, 0.2377], ["P", "8f", 0.1476, 0.1671, 0.7452], ["O", "4e", 0, 0.3327, 0.25], ["O", "8f", 0.0842, 0.0689, 0.6342], ["O", "8f", 0.1117, 0.4751, 0.9267], ["O", "8f", 0.1191, 0.2141, 0.006], ["O", "8f", 0.1495, 0.2752, 0.5526], ["O", "8f", 0.2439, 0.1155, 0.7862]], "relaxed_in": "r²SCAN", "starting_structure": "a calculated one from the Materials Project"}, "values": {"net_doping_per_cm3": [1e+18, 1e+19, 1e+20, 1e+21], "seebeck_coefficient_microvolt_per_K": {"300 K": [-670, -472, -275, -90], "600 K": [-739, -540, -342, -151], "900 K": [-778, -580, -382, -188]}, "seebeck_coefficient_with_scattering_by_density_of_states_microvolt_per_K": {"300 K": [-647, -449, -252, -69], "600 K": [-713, -514, -316, -126], "900 K": [-758, -559, -361, -170]}, "seebeck_coefficient_by_axis_microvolt_per_K": {"best conducting": {"300 K": [-671, -473, -276, -88], "600 K": [-735, -536, -338, -145], "900 K": [-773, -574, -376, -181]}, "second": {"300 K": [-625, -427, -229, -158], "600 K": [-829, -631, -434, -245], "900 K": [-855, -656, -458, -255]}, "third": {"300 K": [-692, -494, -301, null], "600 K": [-768, -570, -376, -220], "900 K": [-830, -632, -435, -245]}}, "conductivity_over_relaxation_time_1e18_per_ohm_m_s": {"300 K": [0.015, 0.15, 1.4, 12], "600 K": [0.012, 0.12, 1.1, 10], "900 K": [0.0096, 0.096, 0.95, 8.7]}, "conductivity_over_relaxation_time_by_axis_1e18_per_ohm_m_s": {"best conducting": {"300 K": [0.042, 0.42, 4.1, 35], "600 K": [0.033, 0.33, 3.2, 28], "900 K": [0.027, 0.27, 2.6, 24]}, "second": {"300 K": [0.0012, 0.012, 0.11, 0.84], "600 K": [0.0011, 0.011, 0.11, 1.3], "900 K": [0.0014, 0.014, 0.14, 1.5]}, "third": {"300 K": [0.00084, 0.0084, 0.083, null], "600 K": [0.00086, 0.0086, 0.085, 0.78], "900 K": [0.00088, 0.0088, 0.088, 0.9]}}, "fermi_level_above_the_conduction_band_bottom_eV": {"300 K": [-0.15, -0.09, -0.02, 0.07], "600 K": [-0.34, -0.22, -0.1, 0.04], "900 K": [-0.56, -0.38, -0.2, 0.0]}, "conductivity_mass_in_electron_masses": {"300 K": [1.9, 1.9, 1.9, 2.3], "600 K": [2.4, 2.4, 2.5, 2.8], "900 K": [2.9, 2.9, 3.0, 3.2]}, "seebeck_mass_in_electron_masses": {"300 K": [3.9, 3.9, 3.9, 3.2], "600 K": [3.3, 3.3, 3.3, 3.1], "900 K": [3.0, 3.0, 3.0, 2.9]}, "highest_power_factor_over_relaxation_time_1e10_W_per_m_K2_s": {"300 K": 14, "600 K": 24, "900 K": 31}, "doping_at_that_power_factor_per_cm3": {"300 K": 3e+20, "600 K": 7e+20, "900 K": 1e+21}, "seebeck_coefficient_at_that_power_factor_microvolt_per_K": {"300 K": -172, "600 K": -178, "900 K": -188}, "gap_of_these_bands_eV": 4.14}, "ground_state": {"method": "r²SCAN", "program": "dft", "energy_above_hull_meV_per_atom": 0, "magnetic_order": "none"}, "notes_on_the_results": {"notes": ["The bands are r²SCAN's, corrected by a fit to HSE06's own levels at 36 k-points. Near the edges the fit misses a point that is left out of it by about 4 meV, on average.", "The bands have a gap of 4.14 eV, against a gap of 3.11 eV in r²SCAN with spin–orbit coupling.", "Within 0.3 eV of their bottom, the conduction bands have minima at the zone-boundary point k = (1, 0, 0) (one valley) and at Γ (one valley, 0.13 eV higher). Here k is in the reciprocal axes of the conventional cell. Valleys with a barrier of under 15 meV between them count as one. Where two bands cross, the interpolation can make the crossing look like a valley.", "The sums count the calculated bands' states within 1.2 eV of the band edges, with BoltzTraP2's limit on the Fermi function's argument (fd._FD_XMAX) set to 60. For the second set, our script finds the mean squared velocity at each energy in bins of 0.005 meV, on up to eight randomly shifted k-meshes.", "BoltzTraP2 interpolated the bands from 1,103 k-points that symmetry leaves distinct, and misses further points near the edges by about 1 meV. The crystal's lattice planes lie up to 8.8 Å apart, so each k-point near a band edge was put on a line of 16 across the zone, at right angles to those planes. As a check, the sums were repeated with lines of half as many, with other random shifts. That changes the given tables of Seebeck coefficients and conductivities by 1% or less, with a coefficient's size taken as at least 86 μV/K and at most 500. The values along an axis are null wherever it conducts under 2% as well as the best, since the fit's errors of a few meV can exceed the bands' own dispersion along it.", "The values without an axis are for grains of all orientations side by side. In so low a symmetry the axes are the conductivity's principal ones, which are found anew at each doping and temperature. It can conduct under 5% as well along the second and along the third as it does at best, so the coefficient there is of little use.", "The highest power factor is sought among the dopings of 10¹⁷ to 10²¹ per cm³ that give the coefficient the carriers' own sign, and leave the Fermi level within 0.5 eV of the gap. At 900 K it is still rising at one of those limits."]}, "run_times": {"this_property": ["r²SCAN+SOC single point with band energies, 9 runs (32 atoms, 30 k-points): from 19 s (bands at 6 k-points) to 73 s (bands at 59 k-points) on 16 vCPUs (AMD EPYC), summing to 7.9 min.", "Gaussian-process model of a hybrid's correction to the bands, 3 runs: 3 to 6 s each on 4 vCPUs (AMD EPYC), summing to 13 s.", "HSE06+SOC single point with band energies, 5 runs (32 atoms, 12 k-points, bands at 6 k-points, light settings): 1.8 to 2.1 min each on 32 vCPUs (AMD EPYC), summing to 9.7 min.", "r²SCAN+SOC single point with band energies, 12 runs (32 atoms, 30 k-points): from 75 s (bands at 63 k-points) to 5.7 min (bands at 64 k-points) on 16 vCPUs (Intel Xeon), summing to 26 min.", "BoltzTraP2, band interpolation and Boltzmann transport, 2 runs (32 atoms, 21 bands): 23 s (1,103 irreducible k-points) and 28 s (516 irreducible k-points) on 4 vCPUs (AMD EPYC).", "BoltzTraP2, band interpolation and search for valleys (32 atoms, 21 bands, 346 irreducible k-points): 3 s on 4 vCPUs (AMD EPYC).", "Together these used 14 vCPU-hours."]}}